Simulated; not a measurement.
{"formula": "LiNpHfS4", "space_group": "Imma", "property": "orbital make-up of the electronic states", "method": {"name": "r²SCAN, with Löwdin's projections of the states", "program": "our DFT code", "known_error": "In our tests on 61 crystals, our DFT code and VASP agreed within 0.05 eV on a centre and 1 point on a share nine times in ten, but another choice of orbitals often changes a share by 10 to 60% of itself, and typically moves a centre by 0.1 eV, or by 0.3 for an early metal's d and 0.7 for a metal's p."}, "notes": ["Our DFT code projects the states on free atoms' orbitals, made orthogonal by Löwdin's method, and our own script averages over energy, so counts and shares are approximate.", "A shell's centre is the mean energy of the middle 80% of its filled states, over all its element's atoms, and its marks are the means around their 10% and 90% points. Its count includes its share of the bonds, so a formally empty shell has one too.", "Energies are from the Fermi level, and states are counted down to −12 eV, or −17 for Np 6d, Hf 5d and S 3p. A shell may have gaps between its marks, so its centre is a mean and needn't be a level. Weight in a distant band can pull a mark far out, and the centre too.", "In reality the 5f states of Np are much changed by spin–orbit coupling and by correlation, which are left out, so their figures are only a rough guide.", "Densities of states are of both spins, and are converged to about 5%, except beside narrow peaks and in dips. Those at the Fermi level are averaged over about 0.1 eV, so beside a steep edge they take in its tail.", "The rest of the states lies in shells that aren't named, such as most elements' outer s, or in no orbital, as between the atoms. Most metals' empty p shells aren't projected on, so their neighbours' counts and shares take in part of that weight.", "The d shell of Np is wide enough to take in part of the neighbours' states, so its weight in the filled states and at the Fermi level can be too high.", "These states are calculated without spin–orbit coupling, which would split Hf 5d.", "The remaining notes are on the crystal's structure and ground state.", "A partly filled 5f shell has several states in r²SCAN, and a calculation can end in one that is up to 0.1 eV per atom above the lowest, with another gap and another ranking of the magnetic orders.", "The ground state's moments on neptunium are the spins alone, without the orbital moments that spin–orbit coupling brings. The real moments on neptunium, and their order, may be quite different, or they may vanish.", "r²SCAN puts the filled 5f levels of neptunium too high and the empty ones too low, which can close a gap, and then makes its magnetic order unreliable.", "r²SCAN can give a metal moments that are too large, or that the real one lacks, and can choose the wrong order."], "caution": "The crystal's structure or ground state is in some doubt; see the notes after the results.", "values": {"filled_shells": {"Np 6d": {"electrons_per_atom": 1.9, "centre_eV": null, "lower_mark_eV": null, "upper_mark_eV": -2.8}, "Np 5f": {"electrons_per_atom": 4.2, "centre_eV": -0.77, "lower_mark_eV": -2.3, "upper_mark_eV": -0.4}, "Hf 5d": {"electrons_per_atom": 2.5, "centre_eV": null, "lower_mark_eV": null, "upper_mark_eV": -2.7}, "S 3p": {"electrons_per_atom": 4.7, "centre_eV": -3.71, "lower_mark_eV": -5.1, "upper_mark_eV": -2.5}}, "states_at_the_fermi_level_per_eV_per_atom": 0.038, "mean_states_per_eV_per_atom_in_ranges_from_the_fermi_level": {"−1.5 to 0 eV": 0.38, "−0.3 to 0 eV": 0.13, "0 to 0.3 eV": 0.054, "0 to 1.5 eV": 0.5}, "shares_at_the_fermi_level_percent": {"Np 5f": 68, "S 3p": 13, "Hf 5d": 12, "Np 6d": 5, "the rest": 2}, "states_at_the_fermi_level_per_eV_per_atom_of_its_element": {"Np 6d": 0.013, "Np 5f": 0.18, "Hf 5d": 0.032, "S 3p": 0.009}}, "structure": {"cell": {"a": 7.489, "b": 8.093, "c": 11.068}, "sites": [["Li", "4e", 0, 0.25, 0.6222], ["Np", "4a", 0, 0, 0], ["Hf", "4c", 0.25, 0.25, 0.25], ["S", "8h", 0, 0.0305, 0.2519], ["S", "8i", 0.2509, 0.25, 0.0206]], "relaxed_in": "r²SCAN", "starting_structure": "a calculated one from the Alexandria database"}, "ground_state": {"method": "r²SCAN", "program": "our DFT code", "energy_above_hull_meV_per_atom": 35, "magnetic_order": "ferromagnetic", "kind_of_order_is_decided_in_this_method": false}, "notes_on_the_results": {"notes": ["Part of Np 6d lies far down, among the s bands, which pull its lower mark down to −13.5 eV, and can pull its centre too, which comes out at −5.49 eV, so neither is given as a value.", "Part of Hf 5d lies far down, among the s bands, which pull its lower mark down to −12.3 eV, and can pull its centre too, which comes out at −5.01 eV, so neither is given as a value.", "Within 1.5 eV of the Fermi level the density of states, per eV and atom and averaged over about 0.1 eV, is highest (1.42) at −0.75 eV. It stays above half of that from −0.88 to −0.48 eV. Unaveraged, it is under 0.002, as in a gap or a very light band, from about −2.02 to −0.93 eV.", "The remaining notes are on the crystal's structure and ground state.", "The magnetic order is undecided, since the lowest states are too close to rank with confidence.", "The ground state's bands, in r²SCAN, touch or overlap only slightly, and that functional can close a real gap.", "Spin–orbit coupling takes the ground state's density of states at the Fermi level from 0.04 to 0.07 per eV per atom."]}, "run_times": {"this_property": ["Our DFT code, r²SCAN single point with density of states (14 atoms, 6×6×6 k-mesh, 11×11×11 k-mesh for the density of states, spin-polarised): 3.2 min on 16 vCPUs (Intel Xeon)."]}}